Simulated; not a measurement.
{"formula": "WCo", "space_group": "R-3m", "property": "relaxed structure and formation energy", "method": {"name": "r²SCAN", "program": "dft", "known_error": "On magnetic metals in our tests, it missed measured formation enthalpies by 0.08 eV per atom and volumes by 2% on average. Its competing phases and elements may have used any of our builds. Put on one zero, their energies agreed within 0.13 meV per atom in nine of ten, but about one magnetic run in fifty ended in another state."}, "notes": ["A learned potential took the relaxation's first steps, and DFT finished it. No distortion of lower symmetry was looked for, except any that an order of spins or orbitals brings, so the crystal may be unstable against one.", "The values with spin–orbit coupling rest on a further run, with no atom moved and the spins started along c. All the others leave it out.", "The hull is built from a list of measured and predicted phases of these elements, in the same method. Most of those were relaxed by a learned potential and then loosely by DFT, which in a few left the potential's cell as it was.", "In our tests the cohesive energies of 22 transition metals missed by 0.4 eV per atom on average, and a compound carries its elements' errors in proportion.", "The states at the Fermi level are averaged over about 0.1 eV.", "A label such as W1 counts that element's sites, in the structure's order.", "The formation energy is relative to bcc W and ferromagnetic fcc Co (lower in r²SCAN than its usual form).", "r²SCAN puts the magnetic metals Cr, Fe and Co too low in energy beside many of their compounds, so one that has been made can seem unstable, most of all where that element is among its competing phases. In our tests, the formation energies of CoSb, Co₂P, Zr₂Co, HfCo₂, FeGe, FeSi and Cr₃Si lay about 0.1 to 0.2 eV per atom above measured ones, but those of Pt's alloys with Cr or Fe (CrPt₃, FePt, FePt₃ and Fe₃Pt) lay about as far below.", "r²SCAN can give a metal moments that are too large, or that the real one lacks, and can choose the wrong order."], "caution": "Some of these results are doubtful; see the notes after them.", "structure": {"cell": {"a": 4.764, "c": 51.144}, "sites": [["W", "3a", 0, 0, 0], ["W", "6c", 0, 0, 0.0836], ["W", "6c", 0, 0, 0.1737], ["W", "6c", 0, 0, 0.2252], ["W", "6c", 0, 0, 0.2745], ["W", "6c", 0, 0, 0.3267], ["W", "6c", 0, 0, 0.4182], ["Co", "3b", 0, 0, 0.5], ["Co", "18h", 0.1635, 0.8365, 0.6271], ["Co", "18h", 0.1654, 0.8346, 0.1287]], "relaxed_in": "r²SCAN", "before_relaxation": {"source": "a guess, made by putting other elements into another crystal's structure, and relaxing or resizing it with learned potentials", "space_group": "R-3m", "cell": {"a": 4.757, "c": 51.337}, "sites": [["W", "3a", 0, 0, 0], ["W", "6c", 0, 0, 0.0829], ["W", "6c", 0, 0, 0.1734], ["W", "6c", 0, 0, 0.2255], ["W", "6c", 0, 0, 0.2743], ["W", "6c", 0, 0, 0.3264], ["W", "6c", 0, 0, 0.4172], ["Co", "3b", 0, 0, 0.5], ["Co", "18h", 0.1631, 0.8369, 0.6273], ["Co", "18h", 0.1653, 0.8347, 0.1288]]}}, "values": {"formation_energy_eV_per_atom": 0.094, "energy_above_hull_meV_per_atom": 94, "cohesive_energy_eV_per_atom": 6.25, "band_gap_eV": 0.0, "states_at_fermi_level_per_eV_per_atom": 0.75, "unenhanced_sommerfeld_coefficient_mJ_per_K2_per_mol_of_atoms": 1.76, "density_g_per_cm3": 15.64, "volume_Å3_per_atom": 12.89, "magnetic_order": "ferrimagnetic", "kind_of_order_is_decided_in_this_method": true, "net_moment_μB_per_formula_unit": 0.38, "formation_energy_with_spin_orbit_eV_per_atom": 0.104, "band_gap_with_spin_orbit_eV": 0.0, "states_at_fermi_level_with_spin_orbit_per_eV_per_atom": 0.74, "dimensions_of_bonding": 3, "is_polar": false, "nearest_neighbours_Å": {"Co–Co": 2.34, "W–Co": 2.46, "W–W": 2.52}, "neighbours": {"W1": "6 Co at 2.46 Å and 6 W at 2.77 Å [icosahedron]", "W2 and W7": "6 Co at 2.64 to 2.68 Å and 9 W at 2.75 to 3.05 Å", "W3": "4 W (1 at 2.64 and 3 at 2.84 Å) and 12 Co (3 at 2.67, 3 at 2.77 and 6 at 2.86 Å)", "W4": "8 W (2 at 2.52 to 2.64 and 6 at 3.00 to 3.02 Å) and 6 Co at 2.60 Å", "W5": "8 W (2 at 2.52 to 2.67 and 6 at 3.03 to 3.05 Å) and 6 Co at 2.58 Å", "W6": "7 W (1 at 2.67, 3 at 2.77 and 3 at 2.83 Å) and 9 Co (3 at 2.72 and 6 at 2.92 Å)", "Co1": "6 Co at 2.38 Å and 6 W at 2.77 Å [icosahedron]", "Co2": "4 Co (2 at 2.34 and 2 at 2.43 Å) and 8 W at 2.46 to 2.92 Å [icosahedron]", "Co3": "5 Co (2 at 2.36, 1 at 2.38 and 2 at 2.40 Å) and 7 W at 2.60 to 2.86 Å [icosahedron]"}, "lowest_mixture_of_other_formulas": [{"formula": "Co", "share_of_atoms": 0.5}, {"formula": "W", "share_of_atoms": 0.5}], "energy_above_that_mixture_meV_per_atom": 94}, "notes_on_the_results": {"notes": ["Another structure of this formula, one built by analogy with a form of WIr, in space group Pmma, lies 85 meV per atom above the crystal.", "The relaxed crystal is itself among the listed phases, one built by analogy with a form of MoCo.", "In its magnetic order, a distortion strains the crystal by up to 0.8% and shifts atoms by up to 0.04 Å, which is averaged out in the structure that is given."]}, "run_times": {"relaxation_and_ground_state": ["The learned potential PET-OMat, first guess at the structure, which DFT may not use (26 atoms): 13 s on 4 vCPUs (Intel Xeon).", "r²SCAN single point, 2 runs (26 atoms): 27 s (121 k-points, light settings) and 3.0 min (49 k-points, spin-polarised) on 4 vCPUs (Intel Xeon).", "r²SCAN single point, 25 runs (spin-polarised): from 22 s (26 atoms, 121 k-points, light settings) to 17 min (52 atoms, 64 k-points, light settings) on 16 vCPUs (Intel Xeon), summing to 68 min.", "r²SCAN relaxation, 4 runs (26 atoms, 128 k-points, spin-polarised): from 67 s (5 steps) to 3.0 min (6 steps) on 16 vCPUs (Intel Xeon), summing to 7.9 min.", "r²SCAN single point with band energies (26 atoms, 288 k-points, bands at 204 k-points, spin-polarised): 5.8 min on 16 vCPUs (Intel Xeon).", "r²SCAN single point with density of states (26 atoms, 60 k-points, 480-point k-mesh for the density of states, spin-polarised): 2.0 min on 16 vCPUs (Intel Xeon).", "r²SCAN+SOC single point with density of states (26 atoms, 60 k-points, 480-point k-mesh for the density of states): 7.4 min on 16 vCPUs (Intel Xeon).", "Together these used 25 vCPU-hours."]}}